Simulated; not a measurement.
{"title": "ClF₃ breaking its Cl–F bond, on bare TiN(111), ending in Ti", "sort": "an etchant's dissociation", "process": "chemical etching, by neutral molecules or atoms in a vacuum, with no ions, light or solvent", "equation": "the surface + ClF₃(g) → Cl (on 3 Ti) + 3 F (each on 3 Ti)", "notation": "A star marks an atom that is bound to the rest of the solid, a dot a dangling bond, and (g) one molecule or atom in the gas.", "surface": "bare TiN(111), ending in Ti.", "molecules": ["ClF₃, chlorine trifluoride"], "series": [{"series": "A molecule breaks one of its bonds on a bare surface (the surface: bare TiN(111), ending in Ti)", "what_changes": "the etchant", "here": "ClF₃"}, {"series": "A molecule breaks one of its bonds on a bare surface (the etchant: ClF₃)", "what_changes": "the surface and its site", "here": "bare TiN(111), ending in Ti"}], "method": {"slab": "The slab was cut from the bulk crystal, with 7 atomic layers, of which 4 are Ti. The lowest 3 are held at the bulk's places. A held layer of O covers its back. For this record DFT relaxed all but the 48 held atoms of the slab's 96 (Ti₄₈N₃₆O₁₂), in a periodic cell of 10.35 by 10.35 Å at 120° (0.93 nm²) that is 25 Å high.", "dft": "Plane-wave PAW DFT, with a cutoff of 570 eV (around which the plane waves fade out), a 3×3 mesh of k-points shifted from Γ by 0.5 and 0.5 of a step, Gaussian smearing of 0.2 eV and a dipole correction. Each gas is one molecule in a box, at the same cutoff. Structures were converged on r²SCAN+rVV10's own forces, to 0.03 eV/Å unless a doubt says otherwise, by our optimiser, in which a learned potential only chooses the next point. Each energy is then a single point with a search for lower electronic states, magnetic ones included. The values in rev-vdW-DF2 and RPBE are such single points on r²SCAN+rVV10's structures, and not those methods' own minima or saddles. RPBE has no dispersion term, so can put a state that dispersion binds, as it does a large adsorbed molecule, far too high.", "search": "Paths were searched with the potential PET-MAD (PET-MAD-S 1.6, learned from r²SCAN without spin), with D3(BJ) added. From 4 choices of reacting atoms it relaxed 80 poses with the bonds half made, tried to climb from 0 of them to saddles, and drove the bonds from 10 other starts, and found 10 paths, repeats included. The choices were of these sorts: with only F drawn to Ti; with F drawn to Ti and Cl to Ti. One of the lowest paths was then tried in DFT. A lower path, or another reaction altogether, may exist. Any barrier between the gas and the path's start wasn't searched for in DFT. Beside those counts, a second search from 20 new starts, with another learned potential, offered DFT no further path. The lowest product was sought from poses of the whole gas, and then by 786 relaxations in another learned potential, with the fragments set down at random sites or as in like cases' products. DFT relaxed 1 of the forms that those searches gave. The times that are listed leave out those searches' runs on the potentials.", "zero_point_terms": "They are harmonic, from the vibrations of 11 atoms at and around the reacting bonds, with all the others held.", "warnings": "The optimiser's points go through the program's interface for dynamics, which can warn of a trajectory's energy whenever the search jumps to an unrelated structure. A real change of electronic state at a given structure shows against its single point, and is then listed as a doubt."}, "known_errors": ["This sort of step hasn't been checked against measurements. Where 17 saddles from the same search were set against experiments, mostly for small molecules on silicon and metals, r²SCAN+rVV10's energy from the gas was off by 0.38 eV on average (70% of their mean size), and too low in 16. In a related check of 14 measured bonds of H, O, Cl and I atoms to metals, r²SCAN+rVV10 overbound by a mean 12% (28% in the four with a halogen), where RPBE erred by 5%.", "In a random 44 steps with a whole barrier, a harder search from another seed moved that by a mean 0.04 eV (3%), and lowered no highest saddle by over 0.05 eV, but in two it found only a barrier 0.3 or 0.5 eV (5 or 48%) higher. Of eight with a partial or stray path, it lowered one by 1.05 eV (75% of those barriers' mean). Of 11 with no barrier, it gave a saddle in one. ", "Energies are electronic ones, extrapolated to no smearing, with no zero-point, thermal or entropy terms and no spin–orbit coupling. They hold for this slab and coverage, and the slab's size wasn't varied for this case."], "doubts": ["Some of these results are doubtful; see the notes after them."], "reacting_bonds": {"mechanism_searched": "One Cl–F bond parts. The halves were drawn towards open atoms of the surface, but are free to end anywhere, or to part further.", "site_and_mechanism": "with F drawn to Ti and Cl to Ti", "bonds_to_break": ["F98–Cl97"], "pairs_that_the_search_drew_together": ["Ti73–F98", "Ti74–Cl97"]}, "outcome": "No barrier was found along this path. DFT followed it downhill to the reacted state. It starts 0.86 eV below the reactants apart, with the gas's nearest atom 3.4 Å from one of the surface's. The lowest product found with the same fragments as the path's end is another form of Cl (on 3 Ti) + 3 F (each on 3 Ti). A separate search gave no usable product with just one of the gas's bonds parted.", "values": [{"quantity": "barrier from the path's start to its end", "definition": "No saddle was found, in r²SCAN+rVV10. The other methods didn't test that.", "eV": {"r²SCAN+rVV10": 0.0}}, {"quantity": "reaction energy", "definition": "The energy of the path's end less that of the reactants apart. It's negative where the step releases energy. The product is the minimum in which this path ends, and may not be the lowest.", "eV": {"r²SCAN+rVV10": -18.3, "rev-vdW-DF2": -17.38, "RPBE": -15.87}, "agreement": "The slab's 2 methods with dispersion agree on the sign, and span 0.92 eV, or 5% of r²SCAN+rVV10's value. RPBE, without dispersion, has the same sign as r²SCAN+rVV10.", "zero_point_term_to_add_eV": {"r²SCAN+rVV10": 0.02}}, {"quantity": "reaction energy to the lowest product found", "definition": "The energy of splitting into the same fragments, to the lowest product of a separate search over sites and conformers, which a learned potential proposed and DFT relaxed. No path to that product was calculated. This case's series take this value. In it Cl97 is bonded to Ti73, Ti77 and Ti74; F98 is bonded to Ti74, Ti75 and Ti78; F99 is bonded to Ti83, Ti75 and Ti80; F100 is bonded to Ti81, Ti78 and Ti82.", "eV": {"r²SCAN+rVV10": -18.57, "rev-vdW-DF2": -17.71, "RPBE": -16.12}, "agreement": "The slab's 2 methods with dispersion agree on the sign, and span 0.86 eV, or 5% of r²SCAN+rVV10's value. RPBE, without dispersion, has the same sign as r²SCAN+rVV10."}], "notes": ["rev-vdW-DF2's values are less sure, since the program warned of the path's end (unconfirmed state).", "In rev-vdW-DF2 the atoms' moments differ much from r²SCAN+rVV10's in the path's end.", "RPBE's values are less sure, since the program warned of the path's end (unconfirmed state)."], "states": {"about": "All of these are r²SCAN+rVV10's, unless a key names another method. An atom's number is its place in the cell, and a bonded neighbour is any atom within about 1.3 times the sum of the covalent radii, which at a saddle can be a mere contact. Energies count from the surface before the step, with any arriving gas far away. Atoms' moments are Hirshfeld's. Where a molecule has no bound empty level, its LUMO is a state of its box. A d band's centre is taken from 10 eV below the Fermi level to 5 eV above. The dipole is the whole cell's, and is positive where its positive end is on top.", "in_order": [{"state": "the surface before the step", "is": "a minimum", "bonded_neighbours_Å": {"Ti73": "N70 2.06, N72 2.06, N61 2.06", "Ti74": "N71 2.06, N62 2.06, N61 2.06"}, "bader_charges_e": {"Ti73": 1.04, "Ti74": 1.04}, "moments_muB": {"cell": 9.3, "Ti73": 0.79, "Ti74": 0.79}, "work_function_eV": 4.57, "d_band_centres_from_the_fermi_level_eV": {"Ti73": 0.89, "Ti74": 0.89}, "cell's_moment_by_method_muB": {"r²SCAN+rVV10": 9.3, "rev-vdW-DF2": 7.4, "RPBE": 8.1}, "dipole_e_Å": 0.73}, {"state": "the arriving gas", "is": "a molecule of ClF₃", "lengths_Å": {"F98–Cl97": 1.71}, "bonded_neighbours_Å": {"Cl97": "F99 1.61, F98 1.71, F100 1.71", "F98": "Cl97 1.71"}, "bader_charges_e": {"Cl97": 1.31, "F98": -0.47}, "homo_lumo_gap_eV": {"r²SCAN+rVV10": 3.45}}, {"state": "the path's start", "is": "no minimum, but the point from which DFT's free relaxation began, as the potential's search placed it", "energy_eV": -0.86, "lengths_Å": {"F98–Cl97": 1.83, "Ti73–F98": 3.35, "Ti74–Cl97": 3.79}}, {"state": "the path's end", "is": "a minimum", "energy_eV": -18.3, "lengths_Å": {"F98–Cl97": 3.04, "Ti73–F98": 2.17, "Ti74–Cl97": 2.51}, "bonded_neighbours_Å": {"Ti73": "N61 2.09, N72 2.10, N70 2.10, F98 2.17, Cl97 2.47", "Ti74": "N61 2.09, N71 2.09, N62 2.10, F100 2.16, Cl97 2.51", "Cl97": "Ti73 2.47, Ti74 2.51, Ti77 2.51", "F98": "Ti84 2.11, Ti76 2.12, Ti73 2.17"}, "bader_charges_e": {"Ti73": 1.4, "Ti74": 1.4, "Cl97": -0.72, "F98": -0.8, "sum over the atoms from the gas": -3.12}, "moments_muB": {"cell": 5.46, "Ti73": 0.18, "Ti74": 0.25, "Cl97": 0.04, "F98": 0.05}, "work_function_eV": 4.41, "dipole_e_Å": 0.8, "other_bonds_since_the_reactants": "Ti73–Cl97, Ti74–F100, Ti76–F98, Ti77–Cl97, Ti77–F99, Ti78–F100, Ti80–F99, Ti81–F99 and 2 more formed, and Cl97–F99 and Cl97–F100 parted"}]}, "structures": {"about": "Positions in Å of the reacting groups and the atoms that hold them, with the vacuum along +z. The minima and saddles are r²SCAN+rVV10's. The slab is periodic in its plane, so two bonded atoms may be printed a cell apart.", "the path's start": "N61 -3.45 8.96 13.11; N62 -3.45 11.95 13.10; N70 -6.03 7.47 13.11; N71 -6.03 10.45 13.10; N72 -3.45 5.98 13.11; Ti73 -4.31 7.48 14.29; Ti74 -4.31 10.45 14.25; Ti76 -1.72 5.97 14.23; Ti77 -1.73 8.96 14.24; Ti78 -4.31 13.45 14.22; Ti80 0.87 10.45 14.22; Ti81 -1.72 11.95 14.23; Ti84 -4.31 4.48 14.22; Cl97 -3.58 9.24 17.78; F98 -4.06 7.48 17.64; F99 -3.61 9.03 19.68; F100 -3.07 10.91 18.02", "the path's end": "N61 -3.44 8.97 13.08; N62 -3.44 11.94 13.03; N70 -6.03 7.48 13.09; N71 -6.03 10.45 13.09; N72 -3.44 5.98 13.02; Ti73 -4.28 7.45 14.25; Ti74 -4.29 10.47 14.25; Ti76 -1.73 5.96 14.23; Ti77 -1.70 9.00 14.24; Ti78 -4.29 13.39 14.24; Ti80 0.81 10.48 14.24; Ti81 -1.73 11.95 14.24; Ti84 -4.29 4.54 14.23; Cl97 -3.44 8.94 16.05; F98 -3.40 5.94 15.53; F99 -0.84 10.50 15.54; F100 -3.42 11.98 15.54"}, "notes_on_the_results": {"doubts": ["This slab's lowest state is magnetic in r²SCAN+rVV10, and more weakly so in RPBE, which wasn't checked against a measurement.", "The program warned of the electronic state or energy of the lowest product (unconfirmed state).", "By the path's end, Cl97–F99 and Cl97–F100 parted too. The search didn't ask for that, and the energies include it.", "The program warned of the electronic state or energy of the path's start (unconfirmed state).", "The program warned of the electronic state or energy of the path's end (unconfirmed state)."]}, "run_times": ["search for the step's paths with the learned potential PET-MAD and D3(BJ) (100 atoms): 337 s on 16 vCPUs (AMD EPYC).", "starts for a second search with the learned potential PET-MAD and D3(BJ) (100 atoms): 433 s on 8 vCPUs (AMD EPYC).", "searches for saddles and their ends with a learned potential, and not DFT (100 atoms): 10 s on one shared H100.", "r²SCAN+rVV10 relaxation, with the learned potential PET-MAD choosing the steps, 2 runs (96 to 100 atoms): 2,176 to 8,143 s each on 16 vCPUs (AMD EPYC 9755, Intel Xeon).", "r²SCAN+rVV10 single point, with a search for lower electronic states, 4 runs (96 to 100 atoms): 1,397 to 3,095 s each on 16 vCPUs (AMD EPYC, AMD EPYC 9755, Intel Xeon).", "r²SCAN+rVV10 relaxation of a molecule in the DFT code, with the learned potential PET-MAD choosing the steps (4 atoms): 16 s on 8 vCPUs (AMD EPYC).", "r²SCAN+rVV10 single point of a molecule in the DFT code, with a search for lower electronic states (4 atoms): 16 s on 8 vCPUs (AMD EPYC).", "r²SCAN+rVV10 search for saddles and their ends in the DFT code, with the learned potential PET-MAD choosing the steps (100 atoms): 10,785 s on 16 vCPUs (Intel Xeon).", "rev-vdW-DF2 single point, with a search for lower electronic states, 3 runs (96 to 100 atoms): 1,243 to 1,930 s each on 16 vCPUs (Intel Xeon, Intel Xeon 6975P-C).", "RPBE single point, with a search for lower electronic states, 3 runs (96 to 100 atoms): 2,039 to 2,738 s each on 16 vCPUs (AMD EPYC 9755, Intel Xeon, Intel Xeon Platinum 8259CL).", "rev-vdW-DF2 single point of a molecule in the DFT code, with a search for lower electronic states (4 atoms): 15 s on 8 vCPUs (AMD EPYC).", "RPBE single point of a molecule in the DFT code, with a search for lower electronic states (4 atoms): 6 s on 8 vCPUs (AMD EPYC).", "r²SCAN+rVV10 force constants by finite differences in the DFT code, 2 runs (96 to 100 atoms): 4,083 to 5,297 s each on 16 vCPUs (AMD EPYC, Intel Xeon 6975P-C).", "r²SCAN+rVV10 force constants by finite differences in the DFT code (4 atoms): 137 s on 8 vCPUs (Intel Xeon)."]}